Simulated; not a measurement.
{"formula": "Sr3Ag4Ge2", "space_group": "C2/m", "property": "Bader charges", "method": {"name": "r²SCAN, with Bader's analysis of the density", "program": "our DFT code", "known_error": "In our tests on over 100 crystals, our DFT code's and VASP's mean charges of an element differed by 0.01 e in the median, and by about 0.3 e at most, in perchlorates, where our DFT code's match a calculation with all the electrons."}, "notes": ["A Bader charge is not an oxidation state: in a salt it's usually smaller, and in an alloy it also counts how the atoms share the space.", "Our own script averages the atoms' charges, and gives any maximum of the density on a bond between two like atoms of a non-metal or metalloid to those atoms.", "Electrons between the atoms, as in an electride, count as an atom's unless the density has a maximum there."], "values": {"mean_charges_e": {"Sr": 1.42, "Ag": -0.62, "Ge": -0.89}, "mean_basin_volumes_Å3": {"Sr": 20.4, "Ag": 28.5, "Ge": 30.6}}, "structure": {"cell": {"a": 11.669, "b": 4.6, "c": 9.026, "beta": 102.74}, "sites": [["Sr", "2a", 0, 0, 0], ["Sr", "4i", 0.3288, 0, 0.3387], ["Ag", "4i", 0.0543, 0, 0.3788], ["Ag", "4i", 0.2842, 0, 0.9355], ["Ge", "4i", 0.4008, 0, 0.7189]], "relaxed_in": "r²SCAN", "starting_structure": "a calculated one from the Alexandria database"}, "ground_state": {"method": "r²SCAN", "program": "our DFT code", "energy_above_hull_meV_per_atom": 45, "magnetic_order": "none"}, "run_times": {"this_property": ["Our DFT code, r²SCAN single point with Bader charges (9 atoms, 450 k-points): 18 s on 16 vCPUs (AMD EPYC)."]}}